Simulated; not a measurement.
{"material": "amorphous SiO₂/largely crystalline HfO₂ with an oxide layer of 75% Al and 25% Li", "family": "dipole layers between amorphous silica and largely crystalline hafnia", "design": {"dopant": "Al", "codopant": "Li", "share": 25}, "added_cations_1e14_per_cm2": {"Al": 5.44, "Li": 1.81}, "method": "Learned potentials made this structure. NEP89 quenched the two films, and PET-MAD relaxed them, and then, with every mass set to 25 u, melted the middle of the stack at 5000 K, held it at 3200 K for 4.5 ps, cooled it to 1400 K in 9 ps and then to 100 K, and relaxed it. r²SCAN at 500 eV (PAW, Γ point, dipole correction) then relaxed it for up to 12 steps, towards 0.12 eV/Å. Atoms tagged 0 stayed where the potentials put them, and those tagged 2 moved as one body. The undoped stacks' and crystalline oxides' values were calculated beforehand in the DFT code, with the same PAW files. A threshold shift is the vacuum step of a blank, which is the same stack with a layer of HfO₂, less this stack's.", "check_against_measurements": "This method missed its check: for six elements, differences between mean shifts were 0.32 V off, where 0.25 was allowed and predicting no change gives 0.44. That supports a large change's direction, and not its size. The other quantities are unchecked. Measured with Al alone, in other stacks: +40 mV for each 10¹⁴/cm² (Suarez-Segovia et al., IEEE Electron Device Letters), and +0.12 V for 0.56 nm of its oxide (Zheng et al., IEEE Transactions on Electron Devices, 2022). No measured shift was compared for Li.", "limits": "There is no silicon channel, gate metal or fixed charge, and the layer was put at the interface by hand. The potentials have no explicit long-range electrostatics. PET-MAD's energies favour large dipoles more than r²SCAN's do, so it probably exaggerates differences between layers. The slab's free faces can set its gap. The melt's height is fixed by an assumed volume for each oxide, which the added thickness mostly repeats.", "note": "This is one small glass. Its step scatters from glass to glass by 0.6 to 1.2 V, depending on the layer, so only the mean of many is a prediction. A state's shares are as the DFT code divides it among the atoms, and another division would give other shares.", "zero_of_the_shifts": "The blank only adds HfO₂ to HfO₂, which should shift nothing, yet its vacuum step lies 0.26 ± 0.05 V from that of the stack with no layer, for an unknown cause. So the zero of these shifts is unsure by about that much, and those from the blank were mostly more negative than the measured ones.", "threshold_shift_of_all_cells_V": {"mean": -0.305, "standard_error": 0.081, "cells": 128, "mean_from_the_stack_with_no_layer": -0.041}, "r2SCAN": {"vacuum_step_hafnia_less_silica_eV": -1.403, "slab_gap_eV": 4.347, "highest_filled_state_shares": {"O": 0.95, "Si": 0.0, "Hf": 0.03, "Al": 0.01, "Li": 0.01}, "lowest_empty_state_shares": {"O": 0.39, "Si": 0.0, "Hf": 0.61, "Al": 0.0, "Li": 0.0}, "threshold_shift_V": 0.349, "largest_force_left_eV_per_angstrom": 0.147, "dopants": {"Al": {"effective_coordination_number": 4.32, "oxygen_bond_angstrom": 1.801, "share_of_its_oxygens_on_Si": 0.39, "share_of_its_oxygens_on_Hf": 0.65}, "Li": {"effective_coordination_number": 3.24, "oxygen_bond_angstrom": 1.998, "share_of_its_oxygens_on_Si": 0.33, "share_of_its_oxygens_on_Hf": 0.78}}, "Si_O_Si_bridges": 40, "oxygens_on_one_Si": 16, "O_O_bonds": 0}, "structure_from_the_learned_potentials": {"cell_angstrom": [10.5, 10.5, 28.0], "elements": "O Si O O O Si Si Si Si O O Si O O Si O O Si O O O Si O O O O O Si Si Si O O O O O Si O Si O Si O O O Si Si O O O Si Si O O Si O Si O O O O O O Si O O Si O O O O O O Si Hf O O Hf O Hf O Hf O O Hf O Hf O O O O O Hf Hf Hf O O Hf O O O Hf O Hf O Hf O O O O Hf Hf Hf Hf O Hf O O O Hf O O O O O Hf O Hf O O O O Hf O O O O Hf O O O O O Hf O O O Al O Al Al O O Al Al O O O Li O Li Al O O", "tags": "000101101000011110101101111000110100010111000001100111101000011001010111222211211122221111112221221122221111221112222112212122111112211121222211111111111111111111", "positions_angstrom": [[9.705, 2.914, 5.194], [5.353, 4.503, 6.605], [2.316, 9.972, 5.719], [7.031, 3.565, 10.453], [0.91, 6.389, 7.535], [9.965, 9.06, 13.57], [5.89, 8.858, 10.904], [0.956, 6.766, 5.935], [0.694, 8.826, 9.226], [6.154, 0.969, 7.8], [7.594, 1.298, 5.632], [10.492, 2.656, 8.344], [0.578, 3.699, 7.249], [7.269, 8.264, 10.249], [5.428, 3.627, 9.633], [1.631, 7.582, 9.625], [1.222, 9.955, 10.277], [9.18, 1.547, 5.971], [5.254, 9.945, 9.865], [6.654, 5.392, 6.226], [2.642, 3.214, 11.797], [1.49, 0.41, 14.708], [1.204, 1.643, 8.722], [1.901, 1.71, 13.838], [9.907, 7.51, 13.221], [6.145, 9.751, 12.244], [9.188, 9.905, 12.428], [7.882, 5.614, 7.231], [3.874, 9.891, 6.255], [2.011, 6.292, 8.72], [5.858, 5.533, 13.036], [8.625, 5.922, 10.278], [5.508, 2.968, 6.088], [3.072, 5.746, 12.31], [10.183, 0.298, 5.621], [0.75, 9.684, 6.184], [4.953, 0.424, 5.553], [8.359, 7.384, 9.476], [9.308, 1.839, 7.569], [2.068, 4.724, 11.4], [9.357, 0.604, 9.999], [4.727, 4.566, 10.702], [0.666, 5.363, 5.112], [6.073, 1.426, 6.235], [3.725, 6.947, 6.418], [9.153, 5.271, 6.386], [5.13, 4.514, 8.226], [2.103, 5.041, 9.767], [3.097, 2.568, 13.209], [10.303, 4.247, 5.928], [4.221, 5.457, 5.96], [9.757, 3.474, 9.602], [0.519, 0.885, 10.12], [7.904, 1.573, 12.276], [8.376, 4.343, 9.846], [3.804, 10.355, 7.819], [0.234, 1.525, 11.629], [2.442, 7.147, 5.482], [4.506, 8.368, 6.18], [0.769, 9.697, 7.817], [0.193, 8.203, 5.718], [5.819, 6.11, 14.548], [4.957, 7.587, 11.169], [7.91, 7.113, 7.881], [4.909, 0.551, 8.769], [9.696, 8.268, 9.418], [7.689, 4.542, 8.452], [4.788, 2.091, 9.506], [3.37, 6.848, 8.014], [2.825, 10.355, 15.404], [0.612, 4.927, 12.01], [9.191, 0.827, 11.642], [0.967, 6.545, 22.449], [0.959, 2.543, 20.881], [0.967, 5.068, 21.065], [4.465, 1.291, 22.462], [4.253, 4.058, 17.066], [2.687, 9.985, 17.307], [2.717, 5.395, 22.881], [10.066, 4.857, 17.376], [6.333, 1.236, 18.869], [6.528, 10.157, 15.074], [6.214, 3.954, 21.355], [6.217, 0.143, 22.888], [0.963, 1.288, 22.461], [7.963, 10.322, 21.067], [0.436, 0.763, 15.915], [1.382, 6.026, 17.82], [6.348, 3.878, 19.1], [2.688, 8.622, 19.107], [6.18, 0.085, 17.296], [4.607, 7.79, 18.792], [7.965, 6.544, 22.452], [4.462, 7.792, 20.874], [0.965, 10.323, 21.06], [10.168, 5.605, 13.673], [2.714, 2.585, 22.836], [7.96, 2.545, 20.876], [3.92, 5.967, 18.477], [9.639, 10.306, 17.121], [6.218, 7.834, 22.829], [7.964, 1.293, 22.46], [4.466, 10.319, 21.073], [2.715, 3.953, 21.36], [9.758, 3.726, 19.186], [9.901, 1.194, 18.583], [2.602, 3.736, 19.314], [9.178, 9.275, 15.007], [6.215, 9.206, 21.357], [9.714, 9.209, 21.346], [6.377, 0.794, 13.441], [1.07, 2.38, 18.802], [6.315, 4.851, 15.557], [4.466, 6.539, 22.457], [2.709, 7.837, 22.827], [9.707, 2.589, 22.838], [7.961, 7.794, 20.867], [0.768, 7.67, 18.752], [6.26, 8.977, 19.256], [9.716, 5.4, 22.879], [4.464, 5.068, 21.066], [7.808, 8.894, 17.095], [9.715, 7.84, 22.817], [5.032, 3.043, 15.439], [4.462, 2.541, 20.876], [2.714, 9.205, 21.352], [8.652, 4.264, 13.591], [1.216, 3.625, 17.207], [9.312, 5.438, 15.646], [4.548, 9.171, 17.312], [7.898, 7.72, 18.766], [9.716, 0.145, 22.877], [6.215, 5.393, 22.88], [9.613, 8.988, 19.135], [9.475, 6.497, 18.476], [7.988, 2.416, 18.609], [2.71, 0.143, 22.88], [0.889, 8.991, 17.248], [7.964, 5.072, 21.064], [0.967, 7.794, 20.863], [6.212, 2.586, 22.831], [9.713, 3.956, 21.361], [2.493, 1.038, 18.438], [7.997, 0.975, 17.004], [3.454, 3.803, 14.275], [5.436, 4.998, 18.099], [4.265, 6.406, 14.909], [7.535, 8.737, 15.316], [7.984, 4.068, 15.231], [6.326, 6.556, 18.222], [4.555, 1.797, 13.408], [2.681, 4.74, 17.857], [2.961, 5.563, 14.132], [6.85, 7.292, 14.797], [4.932, 1.429, 16.526], [6.826, 2.569, 14.64], [7.381, 3.534, 12.493], [0.916, 9.734, 13.754], [4.617, 2.207, 19.029], [4.8, 5.967, 11.707], [8.372, 3.581, 16.969], [1.36, 5.632, 14.678]]}, "structure_after_r2SCAN": {"cell_angstrom": [10.5, 10.5, 28.0], "elements": "O Si O O O Si Si Si Si O O Si O O Si O O Si O O O Si O O O O O Si Si Si O O O O O Si O Si O Si O O O Si Si O O O Si Si O O Si O Si O O O O O O Si O O Si O O O O O O Si Hf O O Hf O Hf O Hf O O Hf O Hf O O O O O Hf Hf Hf O O Hf O O O Hf O Hf O Hf O O O O Hf Hf Hf Hf O Hf O O O Hf O O O O O Hf O Hf O O O O Hf O O O O Hf O O O O O Hf O O O Al O Al Al O O Al Al O O O Li O Li Al O O", "tags": "000101101000011110101101111000110100010111000001100111101000011001010111222211211122221111112221221122221111221112222112212122111112211121222211111111111111111111", "positions_angstrom": [[9.705, 2.914, 5.194], [5.353, 4.503, 6.605], [2.316, 9.972, 5.719], [7.03, 3.552, 10.433], [0.91, 6.389, 7.535], [10.081, 8.954, 13.274], [5.889, 8.832, 10.872], [0.956, 6.766, 5.935], [0.7, 8.81, 9.219], [6.154, 0.969, 7.8], [7.594, 1.298, 5.632], [10.492, 2.656, 8.344], [0.578, 3.699, 7.249], [7.26, 8.24, 10.223], [5.444, 3.627, 9.62], [1.629, 7.563, 9.641], [1.247, 9.937, 10.264], [9.18, 1.547, 5.971], [5.243, 9.922, 9.847], [6.654, 5.392, 6.226], [2.775, 3.168, 11.605], [1.627, 0.249, 14.328], [1.204, 1.643, 8.722], [2.058, 1.53, 13.451], [9.982, 7.444, 12.766], [6.197, 9.735, 12.184], [9.184, 9.93, 12.336], [7.882, 5.614, 7.231], [3.874, 9.891, 6.255], [2.011, 6.292, 8.72], [5.851, 5.455, 13.064], [8.632, 5.913, 10.276], [5.508, 2.968, 6.088], [3.074, 5.688, 12.287], [10.183, 0.298, 5.621], [0.75, 9.684, 6.184], [4.953, 0.424, 5.553], [8.369, 7.372, 9.467], [9.308, 1.839, 7.569], [2.14, 4.659, 11.312], [9.391, 0.586, 9.919], [4.772, 4.592, 10.685], [0.666, 5.363, 5.112], [6.073, 1.426, 6.235], [3.725, 6.947, 6.418], [9.153, 5.271, 6.386], [5.13, 4.514, 8.226], [2.146, 5.014, 9.705], [3.221, 2.498, 13.001], [10.303, 4.247, 5.928], [4.221, 5.457, 5.96], [9.759, 3.476, 9.595], [0.548, 0.862, 10.078], [7.947, 1.62, 12.162], [8.38, 4.336, 9.843], [3.804, 10.355, 7.819], [0.245, 1.541, 11.557], [2.442, 7.147, 5.482], [4.506, 8.368, 6.18], [0.769, 9.697, 7.817], [0.193, 8.203, 5.718], [5.789, 6.107, 14.548], [4.963, 7.572, 11.206], [7.91, 7.113, 7.881], [4.909, 0.551, 8.769], [9.704, 8.255, 9.418], [7.689, 4.542, 8.452], [4.795, 2.089, 9.509], [3.37, 6.848, 8.014], [2.974, 10.23, 15.019], [0.679, 4.774, 11.918], [9.218, 0.848, 11.549], [1.339, 6.644, 22.1], [1.331, 2.642, 20.532], [1.339, 5.167, 20.716], [4.837, 1.39, 22.112], [4.526, 3.849, 16.932], [3.168, 10.075, 16.942], [3.088, 5.494, 22.532], [10.443, 4.976, 16.928], [6.64, 1.356, 18.56], [6.862, 10.178, 14.897], [6.586, 4.053, 21.006], [6.589, 0.242, 22.538], [1.335, 1.387, 22.112], [8.335, 10.421, 20.718], [0.53, 0.717, 15.429], [1.765, 6.113, 17.498], [6.74, 3.962, 18.696], [3.09, 8.7, 18.756], [6.54, 0.051, 17.126], [4.989, 7.794, 18.454], [8.337, 6.643, 22.103], [4.834, 7.891, 20.524], [1.337, 10.422, 20.71], [10.164, 5.601, 13.447], [3.086, 2.684, 22.486], [8.332, 2.644, 20.526], [4.353, 6.006, 17.928], [9.955, 10.327, 16.853], [6.589, 7.933, 22.48], [8.336, 1.392, 22.11], [4.838, 10.418, 20.723], [3.087, 4.052, 21.01], [10.136, 3.859, 18.797], [10.246, 1.277, 18.246], [2.911, 3.852, 19.002], [9.419, 9.012, 14.762], [6.587, 9.305, 21.008], [10.086, 9.308, 20.996], [6.515, 0.775, 13.312], [1.399, 2.488, 18.454], [6.413, 4.941, 15.634], [4.838, 6.638, 22.107], [3.081, 7.936, 22.477], [10.079, 2.688, 22.488], [8.333, 7.893, 20.517], [1.17, 7.784, 18.39], [6.618, 9.079, 18.906], [10.088, 5.498, 22.53], [4.836, 5.167, 20.717], [8.126, 8.93, 16.844], [10.087, 7.939, 22.467], [5.055, 2.859, 15.306], [4.834, 2.64, 20.527], [3.086, 9.304, 21.002], [8.63, 4.318, 13.386], [1.588, 3.701, 16.84], [9.299, 5.616, 15.388], [4.95, 9.094, 16.944], [8.291, 7.733, 18.464], [10.088, 0.244, 22.528], [6.587, 5.492, 22.531], [9.987, 9.062, 18.808], [9.88, 6.599, 18.06], [8.351, 2.484, 18.279], [3.082, 0.242, 22.531], [1.287, 9.135, 16.94], [8.336, 5.171, 20.715], [1.339, 7.893, 20.514], [6.584, 2.684, 22.481], [10.085, 4.055, 21.011], [2.742, 1.097, 18.056], [8.302, 0.994, 16.748], [3.442, 3.682, 14.161], [5.881, 5.032, 17.56], [4.212, 6.263, 14.902], [7.744, 8.673, 15.109], [8.074, 4.143, 15.067], [6.732, 6.6, 17.976], [4.703, 1.796, 13.219], [3.027, 4.805, 17.541], [2.909, 5.431, 14.094], [6.733, 7.37, 14.706], [4.994, 1.173, 16.293], [6.876, 2.662, 14.554], [7.216, 3.628, 12.447], [1.066, 9.564, 13.374], [5.03, 2.462, 18.659], [4.808, 5.951, 11.727], [8.769, 3.591, 16.624], [1.287, 5.536, 14.63]]}, "run_times": ["melt and quench of 2 cells with the learned potential PET-MAD, 64 runs (162 atoms): 2,732 to 5,122 s each on 4 vCPUs (AMD EPYC, Intel Xeon).", "r²SCAN relaxation, 128 runs (162 atoms): 128 to 1,038 s each on 16 vCPUs (AMD EPYC, Intel Xeon).", "HSE06 single point, 4 runs (162 atoms): 562 to 957 s each on 16 vCPUs (AMD EPYC, Intel Xeon)."]}